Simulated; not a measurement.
{"formula": "Ba2MgC6O6N6", "space_group": "R-3", "property": "point defect", "of": {"defect": "N vacancy"}, "method": {"name": "DD-RSH-CAM supercell at one k-point, with the atoms held where r²SCAN left them after a search in PBEsol, and corrected for its size", "program": "VASP 6.6.1, with our DFT code for the band gap and the permittivities, and pydefect 0.10.1 for the correction", "known_error": "Seven anion vacancies' levels were 0.2 eV from measured ones on average."}, "notes": ["Charges from +3 to −1 were calculated, in a supercell of 84 atoms whose images lie 9.9 Å apart. There, at one mean-value k-point, away from Γ, VASP relaxed twelve defect structures with PBEsol, and then, with r²SCAN, the best at each charge that the defect held. A relaxation stops, often at its first step in the second functional, once it is predicted to gain under 4 meV more in the first or 8 meV in the second, and that gain is counted. One that runs out of steps may have up to 50 meV left. The size correction (after Kumagai and Oba) uses a static permittivity of 6.9 to 8.7 by axis.", "Only the nearest neighbours are listed, so longer bonds may be left out.", "In our tests on nine oxides of Zn, Cd or main-group metals, DD-RSH-CAM's gap was always wider than the measured one, by 0.7 eV on average. So this gap may be too wide, and levels may lie nearer one edge or both than is given.", "The remaining notes are on the crystal's structure and ground state.", "The gap in r²SCAN is typically 20 to 30% too narrow, by our tests."], "caution": "Some of these results are doubtful; see the notes after them.", "values": {"host_band_gap_eV": 7.36, "stable_charges": [1, 0, -1], "further_charges_may_be_stable": true, "transition_levels": [{"charges": "+1/0", "above_valence_band_eV": 4.12, "below_conduction_band_eV": 3.24}, {"charges": "0/-1", "above_valence_band_eV": 5.14, "below_conduction_band_eV": 2.22}]}, "structure": {"cell": {"a": 6.986, "c": 16.975}, "sites": [["Ba", "6c", 0, 0, 0.216], ["Mg", "3a", 0, 0, 0], ["C", "18f", 0.0583, 0.2121, 0.5896], ["O", "18f", 0.0265, 0.7772, 0.0778], ["N", "18f", 0.0595, 0.219, 0.4101]], "relaxed_in": "r²SCAN", "starting_structure": "a measured one from the Crystallography Open Database"}, "ground_state": {"method": "r²SCAN", "program": "our DFT code", "energy_above_hull_meV_per_atom": 2, "magnetic_order": "none"}, "notes_on_the_results": {"notes": ["VASP then ran DD-RSH-CAM on three of the defect's structures and on the perfect cell, with the atoms held. Those are the states that were stable in r²SCAN or might become so, and the hybrid hasn't tested any other charge. The valence-band top is the perfect cell's highest level, moved by r²SCAN's step from its k-point to the true top, and the gap of 7.4 eV is DD-RSH-CAM's by our DFT code. DD-RSH-CAM's share of exact exchange falls from 100% at short range to 30% at long range, which is the inverse of the crystal's electronic permittivity, and is half way between at 0.3 Å.", "As the Fermi level rises through the gap, the defect's charge goes from +1 to 0, then −1. (+1/0) lies 4.12 eV above the valence-band top and 3.24 eV below the conduction-band bottom. (0/−1) lies 5.14 eV above the valence-band top and 2.22 eV below the conduction-band bottom.", "Counting from the valence-band top, the study from r²SCAN's energies, in HSE06's gap of 5.7 eV, has (+1/0) at 3.02 eV; (0/−1) at 4.09 eV. That puts (+1/0) 2.68 eV and (0/−1) 1.61 eV below HSE06's conduction-band bottom.", "At a charge of +1, one O atom nearby moves 1.4 Å towards the site, and then has 1 C at 1.24 Å. At a charge of 0, with one unpaired electron and 87% of the atoms' spin on three C and three O, one O atom nearby moves 1.3 Å towards the site, and then has 1 C at 1.30 Å. At a charge of −1, one O atom nearby moves 1.2 Å towards the site, and then has 1 C at 1.35 Å.", "At a charge of +1, DD-RSH-CAM leaves a force of 1.0 eV/Å, net of any in the perfect cell, on an atom, so that state might gain up to some tenths of an eV by relaxing.", "The study in r²SCAN has these doubts, which the hybrid hasn't tested. With the Fermi level at the valence-band top, O on N's site and a distant vacancy of O together cost 1.1 eV less, so there this vacancy may turn into such a pair."]}, "run_times": {"this_property": ["Our DFT code, r²SCAN DFPT permittivity and Born charges with their ground state (21 atoms, 50 k-points, further k-points of its own for the field's response): 9 s on 16 vCPUs (AMD EPYC).", "Our DFT code, RPA@r²SCAN dielectric matrix at one q-point with its ground state (21 atoms, 4 k-points, 998 empty bands, 150 eV screening cutoff): 19 s on 16 vCPUs (AMD EPYC).", "Our DFT code, DD-RSH-CAM single point (21 atoms, 3×3×3 k-mesh): 35 s on 16 vCPUs (AMD EPYC).", "Our DFT code, DD-RSH-CAM's screened stand-in single point with band energies (21 atoms, 3×3×3 k-mesh, bands at 2 k-points): 38 s on 16 vCPUs (AMD EPYC).", "Our DFT code, r²SCAN single point (21 atoms, 50 k-points): 9 s on 4 vCPUs (AMD EPYC).", "Our DFT code, HSE06 single point with band energies (21 atoms, 3×3×3 k-mesh, bands at 2 k-points): 35 s on 16 vCPUs (AMD EPYC).", "Our DFT code, r²SCAN single point with band energies (21 atoms, 98 k-points, bands at 4 k-points): 12 s on 4 vCPUs (AMD EPYC).", "Our DFT code, r²SCAN DFPT Γ-point phonons, permittivity and Born charges with their ground state (21 atoms, 50 k-points, further k-points of its own for the field's response): 28 s on 16 vCPUs (AMD EPYC).", "pydefect, finite-size charge corrections, 13 runs: 2 to 4 s each on 4 vCPUs, summing to 35 s.", "Its runs, timed or not, include those on the perfect crystal, and the semilocal search for the defect's structures."]}}